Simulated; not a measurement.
{"formula": "YbVO4", "space_group": "I4_1/amd", "property": "lattice thermal conductivity", "of": {"temperature_K": 300}, "method": {"name": "the phonons' Boltzmann equation with three-phonon, four-phonon and isotope scattering but none by spins, and wave-like tunnelling between branches, on forces from r²SCAN", "program": "The DFT code, phono3py 4.13 and FourPhonon 1.3, with our own scripts for the force constants", "known_error": "In our test of r²SCAN near 300 K on 44 crystals that are bonded in three dimensions, it lay typically 13% above single crystals' measured values and 50% above polycrystals', and one in ten was off by a factor of 2. None of those was a metal or a magnet, or held hydrogen."}, "notes": ["The crystal is taken as perfectly ordered, and any mixing of its elements on one kind of site, as in a solid solution, would usually lower the conductivity, and greatly if their masses differ widely.", "The conductivity is a mean over directions, for the perfect lattice as it is at 0 K, whether or not that survives to this temperature.", "The force constants were fitted to the forces in 20 randomly displaced supercells, with Born charges found by perturbation theory with PBEsol+U, on the crystal as relaxed in that, with a U of 2.4 eV on V and 5.4 eV on Yb.", "The forces are those of the ferromagnetic state that was calculated, at 0 K. Heat that the spins carry is left out, and so is their scattering of phonons. That scattering would lower the lattice's part, above all where the spins are disordered. In our test at 300 K, MnF₂, MnO and MnTe, and NiO and Fe₂O₃ with a U, came out at 0.7 to 1.4 times their measured conductivities, but Cr₂O₃ at 3.4 times.", "The strongest bonds set the cubic forces' share, which says little of a loosely held atom.", "The carriers' medians are weighted by the heat that each mode carries, and that of the free path needn't be the product of the other two. These medians follow whichever modes still carry the heat, so more scattering can raise them.", "Branches are counted from the lowest at each wavevector.", "The phonons' mesh has 686 wavevectors, and a listed mode's share of the heat is that of all its equivalent wavevectors together. The modes nearest Γ also stand for the longer waves that the mesh misses, so their shares, and those of the lowest frequencies, depend on the mesh.", "Tunnelling between branches is in the conductivity, and is left out of the shares of the heat and of the medians.", "The heat capacity and the diffusivity too are the vibrations' alone.", "Wavevectors q are in the reciprocal axes of the conventional cell.", "The values leave out spin–orbit coupling.", "The remaining notes are on the crystal's structure and ground state.", "r²SCAN binds trivalent Yb too weakly, by about 0.6 eV for each Yb atom beyond its usual error, and divalent YbCl₂ by 0.4, in our tests against measurement. It also puts Yb's filled 4f levels too high, which narrows the gap of a compound of divalent Yb or closes it.", "Beside the open 4f shell of trivalent Ce, Eu or Yb, the gap in r²SCAN usually opens at the 4f levels, and was 4 to 8 times too narrow in our tests on five oxides.", "r²SCAN can choose the wrong magnetic order, or give one to a crystal that really has none."], "caution": "Some of these results are doubtful; see the notes after them.", "values": {"conductivity_W_per_m_K": 5.1, "conductivity_by_axis_W_per_m_K": {"a": 4.8, "b": 4.8, "c": 5.9}, "isotopically_pure_conductivity_W_per_m_K": 5.2, "conductivity_in_100_nm_grains_W_per_m_K": 4.0, "conductivity_by_axis_within_one_100_nm_grain_W_per_m_K": {"a": 3.6, "b": 3.6, "c": 4.8}, "frequency_below_which_heat_is_carried_in_100_nm_grains_cm-1": {"50%": 78, "90%": 305}, "percent_of_heat_by_the_lowest_three_branches_in_100_nm_grains": 63, "lattice_thermal_diffusivity_mm2_per_s": 2.1, "isochoric_heat_capacity_MJ_per_m3_K": 2.41, "heat_carriers": {"median_free_path_nm": 17, "median_speed_km_per_s": 2.9, "median_lifetime_ps": 6.5, "percent_of_heat_capacity_that_carries_half_the_heat": 1.6}, "frequency_below_which_heat_is_carried_cm-1": {"50%": 65, "90%": 230}, "percent_of_heat_by_frequency_cm-1": {"0 to 50": 30, "50 to 100": 42, "100 to 150": 13, "150 to 200": 4, "200 to 250": 1, "250 to 300": 2, "300 to 350": 3, "over 350": 5}, "percent_of_heat_by_branch": {"1": 25, "2": 25, "3": 21, "4": 3, "5": 3, "6": 5, "7 to 36": 18}, "modes_that_carry_the_most_heat": [{"branch": 3, "at": "q = (1/7, 0, 0)", "equivalent_wavevectors": 4, "frequency_cm-1": 44, "speed_km_per_s": 6.2, "lifetime_ps": 18, "percent_of_heat": 4.0}, {"branch": 3, "at": "q = (1/7, 0, 1/7)", "equivalent_wavevectors": 8, "frequency_cm-1": 63, "speed_km_per_s": 6.1, "lifetime_ps": 8.3, "percent_of_heat": 3.5}, {"branch": 1, "at": "q = (1/7, 0, 0)", "equivalent_wavevectors": 4, "frequency_cm-1": 12, "speed_km_per_s": 1.8, "lifetime_ps": 190, "percent_of_heat": 3.4}, {"branch": 2, "at": "q = (1/7, 0, 1/7)", "equivalent_wavevectors": 8, "frequency_cm-1": 41, "speed_km_per_s": 3.9, "lifetime_ps": 18, "percent_of_heat": 3.0}, {"branch": 2, "at": "q = (1/7, 0, 0)", "equivalent_wavevectors": 4, "frequency_cm-1": 19, "speed_km_per_s": 2.8, "lifetime_ps": 57, "percent_of_heat": 2.5}, {"branch": 3, "at": "q = (1/7, 1/7, 0)", "equivalent_wavevectors": 4, "frequency_cm-1": 50, "speed_km_per_s": 5.0, "lifetime_ps": 16, "percent_of_heat": 2.1}, {"branch": 2, "at": "q = (2/7, 1/7, 0)", "equivalent_wavevectors": 8, "frequency_cm-1": 47, "speed_km_per_s": 4.8, "lifetime_ps": 11, "percent_of_heat": 2.0}, {"branch": 3, "at": "q = (1/7, 1/7, 1/7)", "equivalent_wavevectors": 8, "frequency_cm-1": 69, "speed_km_per_s": 5.5, "lifetime_ps": 6.5, "percent_of_heat": 2.0}], "heat_capacity_weighted_anharmonic_linewidth_percent_of_frequency": 3.2, "cubic_forces_at_classical_thermal_displacements_percent_of_harmonic": 14, "four_phonon_percent_of_heat_carrying_phonons_scattering": 13, "tunnelling_percent_of_conductivity": 8}, "structure": {"origin_choice": 2, "cell": {"a": 7.039, "c": 6.227}, "sites": [["Yb", "4a", 0, 0.75, 0.125], ["V", "4b", 0, 0.25, 0.375], ["O", "16h", 0, 0.0637, 0.1998]], "relaxed_in": "r²SCAN", "starting_structure": "a calculated one from the Materials Project"}, "ground_state": {"method": "r²SCAN", "program": "dft", "energy_above_hull_meV_per_atom": 0, "magnetic_order": "ferromagnetic", "kind_of_order_is_decided_in_this_method": false}, "notes_on_the_results": {"notes": ["The conductivity would be 19% higher without four-phonon scattering, and 2% lower in the relaxation-time approximation.", "Our own correction for the longest sound waves, which phono3py's mesh samples poorly, gives 11% of the conductivity.", "The grains' walls are taken to scatter every phonon. The conductivity in grains includes 0.39 W/(m K) of tunnelling, which was calculated again with the walls' scattering added to the modes' widths. The values by axis within one grain include tunnelling.", "Tunnelling isn't calculated again for the mean values without four-phonon scattering and with one isotope of each element, but is held at 0.39 W/(m K).", "By the fitted force constants, the lowest optical mode at Γ is 86 cm⁻¹, moving the atoms mostly perpendicular to c, with 100% of its kinetic energy on O; and the lowest mode of the waves that double the cell, at the zone-boundary point q = (0, 0, 1), is 55 cm⁻¹, moving the atoms mostly perpendicular to c, with 68% of its kinetic energy on Yb, 16% on O and 16% on V. A mode can be low because its atoms are heavy, so these shares needn't show which atom is held most loosely.", "The fitted force constants give no imaginary phonon.", "Its harmonic spectrum, by frozen waves, isn't settled, since shifts of the atoms by about 0.003 Å changed the energy or the moments by more than harmonic forces allow. So its stability isn't known, and the same may have spoilt the numbers here.", "The remaining notes are on the crystal's structure and ground state.", "The magnetic order is undecided, since no other order was obtained on this structure.", "The bands are those of the cell of 48 atoms that gives the energy. It is made of copies or near copies of a smaller one, of 12 atoms, but a fresh run in that ended 8.3 meV per atom higher, with a gap of 0.80 eV on its own k-mesh. Such a difference can come from another state of the electrons, from a slight distortion that is lost, or from the k-mesh.", "A further start on the same structure and k-points, with the DFT code's light search for a lower state, ended at the same energy. That search tries few states, and is no full test of this one's stability, so there may be a lower one, with other bands.", "No gap with spin–orbit coupling is given, since the r²SCAN runs with it weren't set up from these bands."]}, "run_times": {"this_property": ["Drawing of randomly displaced supercells: 3 s on 4 vCPUs (Intel Xeon).", "r²SCAN single point, 24 runs (spin-polarised): from 2.3 min (144 atoms, 4 k-points) to 16 min (240 atoms, 2×2×2 k-mesh) on 16 vCPUs (AMD EPYC), summing to 2.1 h.", "PBEsol+U single point, with its SCF unconverged (48 atoms, 16 k-points, spin-polarised): 10 min on 4 vCPUs (AMD EPYC).", "PBEsol+U single point (48 atoms, 16 k-points, spin-polarised): 8.2 min on 16 vCPUs (AMD EPYC).", "PBEsol+U single point, 2 runs (spin-polarised): 2.2 min (12 atoms, 256 k-points) and 5.1 min (48 atoms, 16 k-points) on 4 vCPUs (AMD EPYC).", "PBEsol+U search for the lowest filling of the orbitals (48 atoms, 4 k-points, spin-polarised, light settings): 17 min on 4 vCPUs (AMD EPYC).", "PBEsol+U relaxation, 2 runs (48 atoms, spin-polarised): 4.8 min (16 k-points, 8 steps) and 4.9 min (4×4×4 k-mesh, 2 steps) on 16 vCPUs (AMD EPYC).", "PBEsol+U single point with band energies (12 atoms, 256 k-points, bands at 98 k-points, spin-polarised): 41 s on 16 vCPUs (AMD EPYC).", "PBEsol+U single point with band energies, 2 runs (12 atoms, 256 k-points, spin-polarised): 2.2 min (bands at 24 k-points) and 2.7 min (bands at 16 k-points) on 4 vCPUs (AMD EPYC).", "PBEsol+U DFPT permittivity and Born charges with their ground state (12 atoms, 108 k-points, spin-polarised): 4.4 min on 16 vCPUs (AMD EPYC).", "phono3py and FourPhonon, phonon Boltzmann transport with three-phonon scattering and randomly sampled four-phonon processes, after a fit of force constants to given forces (12 atoms, 686 three-phonon q-points): 3.0 min on 16 vCPUs (AMD EPYC).", "Together these used 43 vCPU-hours."]}}